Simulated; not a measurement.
{"formula": "Na2LiUS4", "space_group": "P2/m", "property": "relaxed structure and formation energy", "method": {"name": "r²SCAN", "program": "dft", "known_error": "On compounds of Pa to Cm in our tests, with or without rVV10, it missed over 50 measured formation enthalpies by 0.07 to 0.08 eV per atom and 147 volumes by 2.2% on average. Its competing phases and elements may have used any of our builds. Put on one zero, their energies agreed within 0.13 meV per atom in nine of ten, but about one magnetic run in fifty ended in another state."}, "notes": ["A learned potential took the relaxation's first steps, and DFT finished it. No distortion of lower symmetry was looked for, except any that an order of spins or orbitals brings, so the crystal may be unstable against one.", "The values with spin–orbit coupling rest on a further run, with no atom moved and the spins started along c. All the others leave it out. With Pa to Cm we haven't tested the coupling's effect on the formation energy against measurement, and it can differ much between functionals and between programs.", "The hull is built from a list of measured and predicted phases of these elements, in the same method. Most of those were relaxed by a learned potential and then loosely by DFT, which in a few left the potential's cell as it was.", "In our tests the cohesive energies of Th to Cm missed by up to 1 eV per atom.", "A label such as Na1 counts that element's sites, in the structure's order.", "The formation energy is relative to bcc Na, bcc Li, α-U and orthorhombic S₈.", "Our list of phases has no other structure of this formula, so none was compared.", "A partly filled 5f shell has several states in r²SCAN, and a calculation can end in one that is up to 0.1 eV per atom above the lowest, with another gap and another ranking of the magnetic orders.", "The moments on uranium are the spins alone, without the orbital moment, which opposes the spin and is usually as large or larger. The real moments on uranium, and their order, may be quite different, or they may vanish.", "Uranium has no stable isotope, so this crystal is radioactive.", "Its gap is called direct or indirect in the zone of the magnetic cell, which is twice as large as the crystal's primitive cell and folds its bands. r²SCAN puts the filled 5f levels of uranium too high and the empty ones too low, so the real gap may be much wider than r²SCAN's.", "With spin–orbit coupling a gap in r²SCAN is usually too narrow, so it needn't be nearer the real one than the gap without.", "r²SCAN can choose the wrong magnetic order, or give one to a crystal that really has none."], "structure": {"cell": {"a": 6.55, "b": 4.009, "c": 6.862, "beta": 107.81}, "sites": [["Na", "1a", 0, 0, 0], ["Na", "1e", 0.5, 0.5, 0], ["Li", "1f", 0, 0.5, 0.5], ["U", "1g", 0.5, 0, 0.5], ["S", "2m", 0.258, 0, 0.7233], ["S", "2n", 0.2627, 0.5, 0.2799]], "relaxed_in": "r²SCAN", "before_relaxation": {"source": "a calculated one from the Alexandria database", "space_group": "P2/m", "cell": {"a": 6.585, "b": 3.987, "c": 6.923, "beta": 107.86}, "sites": [["Na", "1a", 0, 0, 0], ["Na", "1e", 0.5, 0.5, 0], ["Li", "1f", 0, 0.5, 0.5], ["U", "1g", 0.5, 0, 0.5], ["S", "2m", 0.2567, 0, 0.72], ["S", "2n", 0.2638, 0.5, 0.2807]]}}, "values": {"formation_energy_eV_per_atom": -1.576, "energy_above_hull_meV_per_atom": 20, "cohesive_energy_eV_per_atom": 4.2, "band_gap_eV": 1.05, "gap_is_direct": true, "least_direct_gap_eV": 1.05, "density_g_per_cm3": 4.06, "volume_Å3_per_atom": 21.44, "magnetic_order": "antiferromagnetic", "kind_of_order_is_decided_in_this_method": true, "net_moment_μB_per_formula_unit": 0.0, "formation_energy_with_spin_orbit_eV_per_atom": -1.588, "band_gap_with_spin_orbit_eV": 0.8, "dimensions_of_bonding": 3, "is_polar": false, "nearest_neighbours_Å": {"U–S": 2.52, "Li–S": 2.61, "Na–S": 2.82}, "neighbours": {"Na1": "6 S (2 at 2.90 and 4 at 2.94 Å) [NaS₆ octahedron, angles 85 to 95°]", "Na2": "6 S (2 at 2.82 and 4 at 2.88 Å) [NaS₆ octahedron, angles 82 to 98°]", "Li": "6 S (2 at 2.61 and 4 at 2.76 Å) [LiS₆ octahedron, angles 85 to 95°]", "U": "6 S (2 at 2.52 and 4 at 2.70 Å) [US₆ octahedron, angles 84 to 96°]", "S1": "1 U at 2.52 Å, 2 Li at 2.76 Å and 3 Na (2 at 2.88 and 1 at 2.90 Å)", "S2": "1 Li at 2.61 Å, 2 U at 2.70 Å and 3 Na (1 at 2.82 and 2 at 2.94 Å)"}, "shortest_distances_of_other_pairs_Å": {"Na–Na": 3.84, "Li–U": 3.84, "Na–Li": 3.95, "Na–U": 3.95}, "lowest_mixture_of_other_formulas": [{"formula": "Na3US4", "space_group": "P2/c", "share_of_atoms": 0.667, "formation_energy_eV_per_atom": -1.597, "structure_is_from": "Alexandria"}, {"formula": "Li3US4", "space_group": "P2/c", "share_of_atoms": 0.333, "formation_energy_eV_per_atom": -1.596, "structure_is_by_analogy": true}], "energy_above_that_mixture_meV_per_atom": 20}, "notes_on_the_results": {"notes": ["Through its 6 S, Na1 shares edges with 6 Na, 4 Li and 2 U, and corners with 6 U. Through its 6 S, Na2 shares edges with 6 Na, 2 Li and 4 U, and corners with 6 Li. Through its 6 S, Li shares edges with 6 Na, 2 Li and 4 U, and corners with 6 Na. Through its 6 S, U shares edges with 6 Na, 4 Li and 2 U, and corners with 6 Na."]}, "run_times": {"relaxation_and_ground_state": ["The learned potential PET-OMat, first guess at the structure, which DFT may not use (8 atoms): 6 s on 4 vCPUs (AMD EPYC).", "r²SCAN single point, 15 runs: from 8 s (8 atoms, 72 k-points, light settings) to 43 s (16 atoms, 36 k-points, spin-polarised, light settings) on 4 vCPUs (Intel Xeon), summing to 5.9 min.", "r²SCAN single point, 3 runs (spin-polarised): from 13 s (8 atoms, 240 k-points) to 21 s (16 atoms, 120 k-points) on 16 vCPUs (Intel Xeon), summing to 50 s.", "r²SCAN relaxation (8 atoms, 120 k-points, spin-polarised, 6 steps): 1.8 min on 16 vCPUs (Intel Xeon).", "r²SCAN single point (8 atoms, 80 k-points, spin-polarised, light settings): 41 s on 4 vCPUs (Intel Xeon).", "r²SCAN single point with band energies, 4 runs (16 atoms, spin-polarised): from 16 s (20 k-points, bands at 13 k-points) to 23 s (120 k-points, bands at 76 k-points) on 16 vCPUs (Intel Xeon), summing to 83 s.", "r²SCAN+SOC single point with band energies, 2 runs (16 atoms, 20 k-points): 30 s (bands at 13 k-points) and 36 s (with a search for the band edges over many further k-points) on 16 vCPUs (Intel Xeon).", "Together these used 1.8 vCPU-hours."]}}